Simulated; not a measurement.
{"formula": "Sr8Pd2In", "space_group": "C2/m", "property": "plasma frequency and Fermi velocity", "method": {"name": "r²SCAN", "program": "The DFT code and BoltzTraP2 26.3.1", "known_error": "In our tests on 28 metals, its plasma frequencies missed the measured ones by 13% in the median and were mostly too high, most of all in the magnets Fe and FeSn, at 1.7 and 2.6 times the measured."}, "notes": ["BoltzTraP2 interpolated the bands from 8614 irreducible k-points. The sums over the Fermi surface are at 300 K, without spin–orbit coupling. The plasma frequency is Drude's, unscreened. All electrons are taken to have one mean free path λ, which isn't calculated. Correlations that make electrons heavier are left out."], "structure": {"cell": {"a": 9.875, "b": 14.444, "c": 6.141, "beta": 103.46}, "sites": [["Sr", "4g", 0, 0.2434, 0], ["Sr", "4i", 0.3743, 0, 0.2005], ["Sr", "8j", 0.1939, 0.1324, 0.5824], ["Pd", "4h", 0, 0.3133, 0.5], ["In", "2a", 0, 0, 0]], "relaxed_in": "r²SCAN", "starting_structure": "a calculated one from the Alexandria database"}, "values": {"plasma_frequency_eV": 2.11, "rms_fermi_velocity_1e5_m_per_s": 2.87, "resistivity_times_mean_free_path_1e-16_ohm_m2": 34.6, "lowest_plasma_frequency_eV": 1.94, "highest_plasma_frequency_eV": 2.28, "resistivity_times_mean_free_path_along_best_axis_1e-16_ohm_m2": 30.1, "resistivity_times_mean_free_path_along_worst_axis_1e-16_ohm_m2": 40.1}, "ground_state": {"method": "r²SCAN", "program": "dft", "energy_above_hull_meV_per_atom": 91, "magnetic_order": "none"}, "notes_on_the_results": {"notes": ["The plasma frequency is 2.28 eV along a, 2.10 along b and 1.94 normal to the ab plane, with a root mean square of 2.11. On their own k-mesh, these sums have 0.80 states per eV and atom at the Fermi level.", "The resistivity times λ is 30.1 × 10⁻¹⁶ Ω m² at 6° from a, 35.0 along b and 40.1 at 6° from the normal to the ab plane, with a harmonic mean of 34.6."]}, "run_times": {"this_property": ["r²SCAN single point with band energies, 17 runs (11 atoms, 135 k-points): from 17 s (bands at 63 k-points) to 85 s (bands at 1,581 k-points) on 16 vCPUs (AMD EPYC), summing to 13 min.", "BoltzTraP2, band interpolation and Boltzmann transport, 5 runs (11 atoms, 7 bands): from 2 s (63 irreducible k-points) to 45 s (3,162 irreducible k-points) on 4 vCPUs (Intel Xeon), summing to 57 s.", "BoltzTraP2, band interpolation and Boltzmann transport (11 atoms, 7 bands, 8,614 irreducible k-points): 3.4 min on 32 vCPUs (Intel Xeon).", "Together these used 5.3 vCPU-hours."]}}